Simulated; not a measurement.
{"formula": "TiNbVSn", "space_group": "F-43m", "property": "orbital make-up of the electronic states", "method": {"name": "r²SCAN, with Löwdin's projections of the states", "program": "our DFT code", "known_error": "In our tests on 61 crystals, our DFT code and VASP agreed within 0.05 eV on a centre and 1 point on a share nine times in ten, but another choice of orbitals often changes a share by 10 to 60% of itself, and typically moves a centre by 0.1 eV, or by 0.3 for an early metal's d and 0.7 for a metal's p."}, "notes": ["Our DFT code projects the states on free atoms' orbitals, made orthogonal by Löwdin's method, and our own script averages over energy, so counts and shares are approximate.", "A shell's centre is the mean energy of the middle 80% of its filled states, over all its element's atoms, and its marks are the means around their 10% and 90% points. Its count includes its share of the bonds, so a formally empty shell has one too.", "Energies are from the Fermi level, and states are counted down to −17 eV. A shell may have gaps between its marks, so its centre is a mean and needn't be a level. Weight in a distant band can pull a mark far out, and the centre too.", "Densities of states are of both spins, and are converged to about 5%, except beside narrow peaks and in dips. Those at the Fermi level are averaged over about 0.1 eV, so beside a steep edge they take in its tail.", "The rest of the states lies in shells that aren't named, such as most elements' outer s, or in no orbital, as between the atoms. Most metals' empty p shells aren't projected on, so their neighbours' counts and shares take in part of that weight.", "These states are calculated without spin–orbit coupling, which would split Sn 5p.", "The remaining notes are on the crystal's structure and ground state.", "r²SCAN can give a metal moments that are too large, or that the real one lacks, and can choose the wrong order."], "structure": {"cell": {"a": 6.521}, "sites": [["Ti", "4a", 0, 0, 0], ["Nb", "4c", 0.25, 0.25, 0.25], ["V", "4b", 0.5, 0.5, 0.5], ["Sn", "4d", 0.75, 0.75, 0.75]], "relaxed_in": "r²SCAN", "starting_structure": "a calculated one from the Alexandria database"}, "values": {"filled_shells": {"Ti 3d": {"electrons_per_atom": 3.0, "centre_eV": -1.74, "lower_mark_eV": -4.1, "upper_mark_eV": -0.4}, "Nb 4d": {"electrons_per_atom": 4.5, "centre_eV": -2.1, "lower_mark_eV": -4.4, "upper_mark_eV": -1.1}, "V 3d": {"electrons_per_atom": 3.9, "centre_eV": -1.7, "lower_mark_eV": -3.6, "upper_mark_eV": -0.8}, "Sn 5s": {"electrons_per_atom": 1.3, "centre_eV": -8.73, "lower_mark_eV": -9.4, "upper_mark_eV": -6.7}, "Sn 5p": {"electrons_per_atom": 3.1, "centre_eV": -3.61, "lower_mark_eV": -5.1, "upper_mark_eV": -1.7}}, "states_at_the_fermi_level_per_eV_per_atom": 0.076, "mean_states_per_eV_per_atom_in_ranges_from_the_fermi_level": {"−1.5 to 0 eV": 0.74, "−0.3 to 0 eV": 0.28, "0 to 0.3 eV": 0.15, "0 to 1.5 eV": 0.96}, "shares_at_the_fermi_level_percent": {"Ti 3d": 66, "V 3d": 12, "Nb 4d": 11, "Sn 5p": 4, "Sn 5s": 1, "the rest": 6}, "states_at_the_fermi_level_per_eV_per_atom_of_its_element": {"Ti 3d": 0.2, "Nb 4d": 0.033, "V 3d": 0.037, "Sn 5s": 0.003, "Sn 5p": 0.011}}, "ground_state": {"method": "r²SCAN", "program": "our DFT code", "energy_above_hull_meV_per_atom": 42, "magnetic_order": "ferrimagnetic"}, "notes_on_the_results": {"notes": ["Within 1.5 eV of the Fermi level the density of states, per eV and atom and averaged over about 0.1 eV, is highest (1.91) at the lower end of that range. Within 1.5 eV of the Fermi level it is lowest (0.054) at +0.05 eV."]}, "run_times": {"this_property": ["Our DFT code, r²SCAN single point with density of states (4 atoms, 8×8×8 k-mesh, 17×17×17 k-mesh for the density of states, spin-polarised): 44 s on 4 vCPUs (AMD EPYC)."]}}